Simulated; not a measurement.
{"material": "amorphous SiO₂/largely crystalline HfO₂ with an oxide layer of 50% Nb and 50% W", "family": "dipole layers between amorphous silica and largely crystalline hafnia", "design": {"dopant": "W", "codopant": "Nb", "share": 50}, "added_cations_1e14_per_cm2": {"Nb": 3.63, "W": 3.63}, "method": "Learned potentials made this structure. NEP89 quenched the two films, and PET-MAD relaxed them, and then, with every mass set to 25 u, melted the middle of the stack at 5000 K, held it at 3200 K for 4.5 ps, cooled it to 1400 K in 9 ps and then to 100 K, and relaxed it. r²SCAN at 500 eV (PAW, Γ point, dipole correction) then relaxed it for up to 12 steps, towards 0.12 eV/Å. Atoms tagged 0 stayed where the potentials put them, and those tagged 2 moved as one body. The undoped stacks' and crystalline oxides' values were calculated beforehand in the DFT code, with the same PAW files. A threshold shift is the vacuum step of a blank, which is the same stack with a layer of HfO₂, less this stack's.", "check_against_measurements": "This method missed its check: for six elements, differences between mean shifts were 0.32 V off, where 0.25 was allowed and predicting no change gives 0.44. That supports a large change's direction, and not its size. The other quantities are unchecked. No measured shift was compared for Nb. No measured shift was compared for W.", "limits": "There is no silicon channel, gate metal or fixed charge, and the layer was put at the interface by hand. The potentials have no explicit long-range electrostatics. PET-MAD's energies favour large dipoles more than r²SCAN's do, so it probably exaggerates differences between layers. The slab's free faces can set its gap. The melt's height is fixed by an assumed volume for each oxide, which the added thickness mostly repeats.", "note": "This is one small glass. Its step scatters from glass to glass by 0.6 to 1.2 V, depending on the layer, so only the mean of many is a prediction. A state's shares are as the DFT code divides it among the atoms, and another division would give other shares.", "zero_of_the_shifts": "The blank only adds HfO₂ to HfO₂, which should shift nothing, yet its vacuum step lies 0.26 ± 0.05 V from that of the stack with no layer, for an unknown cause. So the zero of these shifts is unsure by about that much, and those from the blank were mostly more negative than the measured ones. This layer's mean shift is negative from the blank and positive from the stack with no layer, so the calculation doesn't show which way it moves a threshold.", "threshold_shift_of_all_cells_V": {"mean": -0.251, "standard_error": 0.067, "cells": 125, "mean_from_the_stack_with_no_layer": 0.015}, "r2SCAN": {"vacuum_step_hafnia_less_silica_eV": -1.665, "slab_gap_eV": 2.557, "highest_filled_state_shares": {"O": 0.95, "Si": 0.01, "Hf": 0.03, "W": 0.01, "Nb": 0.0}, "lowest_empty_state_shares": {"O": 0.37, "Si": 0.0, "Hf": 0.07, "W": 0.55, "Nb": 0.01}, "threshold_shift_V": 0.52, "largest_force_left_eV_per_angstrom": 0.098, "dopants": {"Nb": {"effective_coordination_number": 4.69, "oxygen_bond_angstrom": 1.913, "share_of_its_oxygens_on_Si": 0.24, "share_of_its_oxygens_on_Hf": 0.29}, "W": {"effective_coordination_number": 4.64, "oxygen_bond_angstrom": 1.839, "share_of_its_oxygens_on_Si": 0.1, "share_of_its_oxygens_on_Hf": 0.45}}, "Si_O_Si_bridges": 44, "oxygens_on_one_Si": 8, "O_O_bonds": 0}, "structure_from_the_learned_potentials": {"cell_angstrom": [10.5, 10.5, 30.0], "elements": "O O O O O O O O O Si O O Si Si O Si Si Si O O O O O O O Si O O O O O Si O O O O O O O O O O Si Si Si O Si O O O Si O O O Si Si O O Si Si Si O Si O Si Si O O Si O Si Si O Hf O O Hf Hf Hf O O Hf Hf O O O O Hf O O O O Hf Hf Hf Hf Hf O O O O Hf Hf O O O Hf O Hf O O O Hf Hf O O Hf O O Hf O Hf O O O Hf Hf O O O O O O Hf O O O O O O O O O O O W O O O O O O O Nb O W Nb O Nb Nb O W O W O O O O O O O O O O", "tags": "011011101101010001010010001001110010000111001101111111010001000001001111211122121221111211221111112221122222122211212222221212211111221222121111111111111111111111111111111111", "positions_angstrom": [[2.528, 2.356, 7.648], [2.673, 8.37, 10.666], [8.849, 10.146, 10.652], [9.384, 2.866, 5.376], [2.435, 2.472, 12.143], [0.256, 3.9, 11.481], [9.31, 9.494, 13.121], [5.701, 1.542, 8.034], [4.076, 1.87, 10.162], [1.542, 7.597, 9.826], [9.777, 0.232, 5.645], [1.254, 6.132, 10.489], [1.121, 2.605, 8.422], [9.217, 0.304, 12.118], [4.651, 5.591, 5.106], [5.046, 5.304, 8.26], [5.757, 1.38, 6.421], [9.191, 9.008, 9.534], [10.267, 6.33, 7.461], [8.085, 1.456, 12.541], [6.161, 8.542, 7.763], [0.676, 4.146, 8.266], [4.629, 8.281, 12.536], [8.3, 8.687, 6.094], [2.06, 7.514, 8.246], [2.782, 2.344, 6.03], [3.364, 0.044, 11.98], [6.246, 7.569, 5.32], [6.214, 5.723, 7.228], [8.006, 7.863, 9.418], [0.104, 8.339, 9.964], [10.39, 5.388, 11.004], [2.756, 3.814, 5.342], [6.211, 10.37, 5.946], [6.632, 1.902, 10.442], [10.495, 1.789, 7.581], [9.468, 9.701, 8.1], [2.093, 6.323, 5.937], [4.251, 1.66, 5.808], [5.827, 8.818, 10.335], [1.155, 2.067, 9.917], [1.022, 2.27, 16.956], [6.706, 8.83, 6.266], [8.045, 3.649, 5.962], [3.209, 8.943, 12.089], [4.794, 1.377, 16.454], [3.29, 5.213, 5.924], [7.084, 4.722, 17.246], [0.087, 1.17, 12.071], [5.336, 6.545, 9.307], [3.744, 1.603, 11.742], [5.407, 3.943, 9.1], [6.31, 10.286, 12.325], [8.033, 6.842, 14.8], [1.117, 7.121, 6.975], [6.543, 1.345, 11.975], [1.428, 1.684, 5.381], [7.371, 4.934, 5.134], [9.78, 4.975, 8.227], [0.941, 2.431, 11.493], [6.162, 5.963, 5.623], [6.855, 2.518, 5.985], [9.676, 9.382, 6.529], [8.59, 4.231, 7.402], [10.389, 1.69, 5.949], [6.361, 7.844, 9.185], [3.717, 4.89, 7.455], [0.492, 8.458, 6.284], [6.048, 8.764, 11.929], [9.343, 5.269, 9.752], [5.439, 2.345, 9.409], [5.291, 0.267, 17.477], [3.499, 9.155, 24.894], [3.777, 4.387, 19.206], [3.725, 3.066, 20.89], [5.418, 3.143, 19.074], [1.75, 2.755, 24.464], [1.75, 8.004, 24.462], [7.047, 4.426, 19.374], [7.002, 6.714, 24.83], [3.094, 1.334, 18.332], [3.499, 5.34, 23.363], [5.25, 8.003, 24.462], [10.477, 5.434, 21.293], [0.056, 2.933, 21.112], [5.458, 5.608, 19.327], [6.981, 8.168, 21.03], [0.003, 0.09, 23.363], [0.173, 7.368, 14.445], [3.584, 0.541, 21.204], [10.498, 3.905, 24.887], [5.249, 9.47, 23.074], [1.964, 2.067, 20.886], [5.389, 1.838, 20.718], [5.261, 7.055, 20.755], [10.441, 9.541, 19.526], [9.805, 1.414, 17.492], [3.427, 5.691, 21.006], [0.001, 6.716, 24.83], [3.501, 1.465, 24.836], [1.75, 4.219, 23.072], [7.091, 9.593, 19.432], [3.173, 9.985, 19.482], [8.752, 9.474, 23.07], [1.752, 1.492, 22.882], [8.753, 6.745, 22.876], [8.75, 2.753, 24.457], [0.001, 9.157, 24.888], [8.864, 1.718, 20.804], [6.997, 3.904, 24.883], [5.247, 1.491, 22.876], [7.001, 1.464, 24.827], [8.692, 7.026, 20.784], [1.867, 7.099, 20.618], [5.25, 6.742, 22.878], [5.532, 8.182, 18.992], [5.248, 2.754, 24.457], [8.749, 4.222, 23.069], [8.756, 1.494, 22.874], [10.499, 5.339, 23.362], [1.752, 6.741, 22.879], [7.0, 0.087, 23.361], [8.717, 8.399, 19.215], [3.5, 3.906, 24.89], [8.684, 0.572, 19.14], [6.999, 5.339, 23.362], [3.5, 0.088, 23.368], [1.739, 8.567, 19.155], [5.067, 4.949, 15.087], [7.008, 0.386, 21.154], [3.582, 8.293, 20.808], [7.206, 2.935, 20.787], [1.753, 9.468, 23.07], [8.751, 8.006, 24.458], [7.061, 5.61, 21.193], [3.5, 6.714, 24.834], [0.0, 1.464, 24.834], [5.248, 4.22, 23.068], [7.633, 4.218, 14.369], [7.0, 9.155, 24.887], [8.832, 1.77, 15.806], [1.752, 5.65, 15.842], [5.869, 7.093, 16.372], [8.881, 5.472, 19.37], [1.009, 5.85, 19.101], [1.987, 7.126, 14.578], [2.192, 8.477, 13.259], [4.058, 9.59, 17.538], [1.732, 3.572, 19.435], [6.73, 10.086, 17.408], [9.674, 4.453, 16.256], [0.036, 7.955, 20.965], [9.65, 6.283, 12.165], [4.444, 7.668, 17.37], [1.438, 0.511, 19.791], [2.746, 1.655, 16.553], [3.219, 4.521, 15.429], [7.282, 7.839, 12.416], [6.784, 5.494, 15.64], [8.959, 7.584, 13.379], [2.87, 2.793, 14.928], [0.043, 4.445, 19.726], [3.451, 6.422, 18.21], [9.181, 3.395, 14.996], [2.334, 0.192, 15.813], [10.496, 10.148, 17.6], [10.103, 0.154, 21.286], [3.161, 7.826, 15.773], [5.137, 2.008, 12.542], [2.861, 5.855, 13.678], [0.02, 3.286, 13.926], [5.285, 0.441, 19.193], [3.466, 3.942, 17.194], [9.413, 3.05, 18.93]]}, "structure_after_r2SCAN": {"cell_angstrom": [10.5, 10.5, 30.0], "elements": "O O O O O O O O O Si O O Si Si O Si Si Si O O O O O O O Si O O O O O Si O O O O O O O O O O Si Si Si O Si O O O Si O O O Si Si O O Si Si Si O Si O Si Si O O Si O Si Si O Hf O O Hf Hf Hf O O Hf Hf O O O O Hf O O O O Hf Hf Hf Hf Hf O O O O Hf Hf O O O Hf O Hf O O O Hf Hf O O Hf O O Hf O Hf O O O Hf Hf O O O O O O Hf O O O O O O O O O O O W O O O O O O O Nb O W Nb O Nb Nb O W O W O O O O O O O O O O", "tags": "011011101101010001010010001001110010000111001101111111010001000001001111211122121221111211221111112221122222122211212222221212211111221222121111111111111111111111111111111111", "positions_angstrom": [[2.528, 2.356, 7.648], [2.644, 8.415, 10.641], [8.854, 10.217, 10.625], [9.384, 2.866, 5.376], [2.408, 2.526, 12.137], [0.241, 3.946, 11.476], [9.232, 9.56, 13.084], [5.701, 1.542, 8.034], [4.049, 1.936, 10.142], [1.519, 7.62, 9.817], [9.777, 0.232, 5.645], [1.226, 6.171, 10.504], [1.121, 2.605, 8.422], [9.178, 0.38, 12.095], [4.651, 5.591, 5.106], [5.046, 5.304, 8.26], [5.757, 1.38, 6.421], [9.175, 9.04, 9.539], [10.267, 6.33, 7.461], [8.034, 1.503, 12.528], [6.161, 8.542, 7.763], [0.676, 4.146, 8.266], [4.548, 8.346, 12.537], [8.3, 8.687, 6.094], [2.06, 7.514, 8.246], [2.782, 2.344, 6.03], [3.323, 0.106, 11.921], [6.246, 7.569, 5.32], [6.214, 5.723, 7.228], [7.977, 7.911, 9.46], [0.08, 8.358, 9.965], [10.356, 5.438, 11.015], [2.756, 3.814, 5.342], [6.211, 10.37, 5.946], [6.604, 1.905, 10.43], [10.495, 1.789, 7.581], [9.468, 9.701, 8.1], [2.093, 6.323, 5.937], [4.251, 1.66, 5.808], [5.753, 8.847, 10.315], [1.14, 2.075, 9.92], [0.805, 2.574, 16.959], [6.706, 8.83, 6.266], [8.045, 3.649, 5.962], [3.141, 9.016, 12.058], [4.565, 1.691, 16.437], [3.29, 5.213, 5.924], [6.891, 5.009, 17.259], [0.046, 1.248, 12.094], [5.332, 6.55, 9.306], [3.712, 1.663, 11.714], [5.426, 3.952, 9.088], [6.265, 10.316, 12.31], [7.918, 7.062, 14.822], [1.117, 7.121, 6.975], [6.499, 1.372, 11.964], [1.428, 1.684, 5.381], [7.371, 4.934, 5.134], [9.78, 4.975, 8.227], [0.918, 2.479, 11.481], [6.162, 5.963, 5.623], [6.855, 2.518, 5.985], [9.676, 9.382, 6.529], [8.59, 4.231, 7.402], [10.389, 1.69, 5.949], [6.338, 7.863, 9.195], [3.717, 4.89, 7.455], [0.492, 8.458, 6.284], [5.965, 8.805, 11.909], [9.33, 5.29, 9.747], [5.428, 2.36, 9.393], [5.067, 0.596, 17.472], [3.258, 9.569, 24.889], [3.548, 4.732, 19.178], [3.481, 3.44, 20.871], [5.19, 3.489, 19.064], [1.51, 3.168, 24.459], [1.51, 8.417, 24.456], [6.81, 4.782, 19.383], [6.761, 7.128, 24.825], [2.885, 1.683, 18.344], [3.259, 5.753, 23.358], [5.01, 8.416, 24.457], [10.29, 5.824, 21.282], [-0.182, 3.336, 21.118], [5.221, 5.947, 19.335], [6.733, 8.557, 21.043], [-0.237, 0.503, 23.358], [0.035, 7.59, 14.494], [3.34, 0.927, 21.194], [10.257, 4.319, 24.882], [5.008, 9.883, 23.069], [1.716, 2.446, 20.871], [5.146, 2.208, 20.706], [5.022, 7.421, 20.744], [10.202, 9.909, 19.529], [9.564, 1.753, 17.486], [3.181, 6.075, 21.011], [-0.24, 7.129, 24.825], [3.261, 1.879, 24.831], [1.51, 4.632, 23.067], [6.858, 9.965, 19.441], [2.926, 10.358, 19.474], [8.512, 9.887, 23.065], [1.512, 1.906, 22.877], [8.513, 7.158, 22.871], [8.51, 3.166, 24.452], [-0.24, 9.57, 24.883], [8.624, 2.108, 20.797], [6.757, 4.317, 24.878], [5.006, 1.904, 22.871], [6.761, 1.877, 24.822], [8.446, 7.416, 20.782], [1.63, 7.471, 20.599], [5.01, 7.155, 22.873], [5.343, 8.505, 18.976], [5.008, 3.167, 24.452], [8.509, 4.636, 23.064], [8.515, 1.907, 22.869], [10.259, 5.752, 23.357], [1.512, 7.154, 22.874], [6.76, 0.501, 23.356], [8.477, 8.774, 19.23], [3.26, 4.32, 24.884], [8.431, 0.947, 19.142], [6.759, 5.752, 23.357], [3.26, 0.502, 23.362], [1.496, 8.948, 19.156], [4.92, 5.171, 15.075], [6.767, 0.775, 21.156], [3.358, 8.671, 20.785], [6.964, 3.315, 20.802], [1.512, 9.881, 23.065], [8.511, 8.419, 24.453], [6.822, 6.005, 21.192], [3.259, 7.128, 24.829], [-0.24, 1.878, 24.828], [5.007, 4.634, 23.062], [7.446, 4.473, 14.372], [6.76, 9.568, 24.882], [8.616, 2.004, 15.768], [1.632, 5.936, 15.894], [5.657, 7.348, 16.369], [8.64, 5.838, 19.39], [0.743, 6.243, 19.069], [1.836, 7.374, 14.618], [2.071, 8.628, 13.209], [3.845, 9.913, 17.556], [1.489, 3.95, 19.419], [6.502, 10.409, 17.408], [9.486, 4.66, 16.311], [-0.201, 8.334, 20.962], [9.611, 6.339, 12.181], [4.253, 7.989, 17.375], [1.189, 0.9, 19.77], [2.517, 1.954, 16.555], [3.064, 4.781, 15.389], [7.198, 7.87, 12.382], [6.613, 5.769, 15.646], [8.864, 7.678, 13.346], [2.646, 3.057, 14.927], [-0.188, 4.829, 19.713], [3.217, 6.797, 18.246], [8.984, 3.65, 15.008], [2.1, 0.471, 15.863], [10.23, 10.49, 17.6], [9.874, 0.56, 21.283], [2.979, 8.163, 15.787], [5.1, 2.046, 12.527], [2.722, 6.076, 13.726], [-0.187, 3.557, 13.928], [5.065, 0.79, 19.188], [3.274, 4.252, 17.187], [9.186, 3.408, 18.94]]}, "run_times": ["melt and quench of 2 cells with the learned potential PET-MAD, 64 runs (174 atoms): 2,181 to 5,642 s each on 4 vCPUs (AMD EPYC, Intel Xeon).", "r²SCAN relaxation, 128 runs (174 atoms): 111 to 949 s each on 16 vCPUs (AMD EPYC, Intel Xeon).", "HSE06 single point, 4 runs (174 atoms): 442 to 530 s each on 16 vCPUs (AMD EPYC)."]}